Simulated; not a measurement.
{"formula": "V6NiSb", "space_group": "Pm-3", "property": "relaxed structure and formation energy", "method": {"name": "r²SCAN", "program": "dft", "known_error": "On magnetic metals in our tests, it missed measured formation enthalpies by 0.08 eV per atom and volumes by 2% on average. Its competing phases and elements may have used any of our builds. Put on one zero, their energies agreed within 0.13 meV per atom in nine of ten, but about one magnetic run in fifty ended in another state."}, "notes": ["A learned potential took the relaxation's first steps, and DFT finished it. No distortion of lower symmetry was looked for, except any that an order of spins or orbitals brings, so the crystal may be unstable against one.", "The values with spin–orbit coupling rest on a further run, with no atom moved and the spins started along c. All the others leave it out.", "The hull is built from a list of measured and predicted phases of these elements, in the same method. Most of those were relaxed by a learned potential and then loosely by DFT, which in a few left the potential's cell as it was.", "In our tests the cohesive energies of 22 transition metals missed by 0.4 eV per atom on average, and a compound carries its elements' errors in proportion.", "The states at the Fermi level are averaged over about 0.1 eV.", "The formation energy is relative to bcc V, ferromagnetic fcc Ni and rhombohedral Sb.", "Our list of phases has no other structure of this formula, so none was compared.", "r²SCAN can give a metal moments that are too large, or that the real one lacks, and can choose the wrong order."], "structure": {"cell": {"a": 4.796}, "sites": [["V", "6f", 0.2359, 0, 0.5], ["Ni", "1a", 0, 0, 0], ["Sb", "1b", 0.5, 0.5, 0.5]], "relaxed_in": "r²SCAN", "before_relaxation": {"source": "a calculated one from the Open Quantum Materials Database", "space_group": "Pm-3", "cell": {"a": 4.794}, "sites": [["V", "6f", 0.2325, 0, 0.5], ["Ni", "1a", 0, 0, 0], ["Sb", "1b", 0.5, 0.5, 0.5]]}}, "values": {"formation_energy_eV_per_atom": -0.124, "energy_above_hull_meV_per_atom": 99, "cohesive_energy_eV_per_atom": 4.53, "band_gap_eV": 0.0, "states_at_fermi_level_per_eV_per_atom": 0.81, "unenhanced_sommerfeld_coefficient_mJ_per_K2_per_mol_of_atoms": 1.9, "density_g_per_cm3": 7.32, "volume_Å3_per_atom": 13.79, "magnetic_order": "ferromagnetic", "kind_of_order_is_decided_in_this_method": true, "net_moment_μB_per_formula_unit": 3.85, "formation_energy_with_spin_orbit_eV_per_atom": -0.124, "band_gap_with_spin_orbit_eV": 0.0, "states_at_fermi_level_with_spin_orbit_per_eV_per_atom": 0.81, "dimensions_of_bonding": 3, "is_polar": false, "nearest_neighbours_Å": {"V–V": 2.26, "V–Ni": 2.65, "V–Sb": 2.71}, "neighbours": {"V": "10 V (1 at 2.26, 1 at 2.53 and 8 at 2.94 Å), 2 Ni at 2.65 Å and 2 Sb at 2.71 Å", "Ni": "12 V at 2.65 Å [distorted icosahedron]", "Sb": "12 V at 2.71 Å [icosahedron]"}, "lowest_mixture_of_other_formulas": [{"formula": "V3Ni", "space_group": "Pm-3n", "share_of_atoms": 0.5, "formation_energy_eV_per_atom": -0.17, "structure_is_from": "the Materials Project"}, {"formula": "V3Sb", "space_group": "Pm-3n", "share_of_atoms": 0.5, "formation_energy_eV_per_atom": -0.278, "structure_is_from": "the Materials Project"}], "energy_above_that_mixture_meV_per_atom": 99}, "run_times": {"relaxation_and_ground_state": ["The learned potential PET-OMat, first guess at the structure, which DFT may not use (8 atoms): 9 s on 4 vCPUs (AMD EPYC).", "r²SCAN single point, 9 runs (8 atoms): from 6 s (432 k-points, light settings) to 43 s (432 k-points, spin-polarised, light settings) on 4 vCPUs, summing to 3.0 min.", "r²SCAN single point, 6 runs (16 atoms, spin-polarised): from 6 s (6×6×6 k-mesh, light settings) to 75 s (432 k-points) on 16 vCPUs, summing to 3.0 min.", "r²SCAN relaxation, 3 runs (spin-polarised): from 9 s (8 atoms, 432 k-points, 5 steps) to 33 s (16 atoms, 180 k-points, 6 steps) on 16 vCPUs (AMD EPYC), summing to 72 s.", "r²SCAN single point with band energies (8 atoms, 864 k-points, bands at 121 k-points, spin-polarised): 27 s on 16 vCPUs (Intel Xeon).", "r²SCAN single point with density of states (8 atoms, 250 k-points, 2,000-point k-mesh for the density of states, spin-polarised): 8 s on 16 vCPUs (AMD EPYC).", "r²SCAN+SOC single point with density of states (8 atoms, 250 k-points, 2,000-point k-mesh for the density of states): 42 s on 16 vCPUs (Intel Xeon).", "Together these used 1.7 vCPU-hours."]}}